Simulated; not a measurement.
{"formula": "AgMo3O6(PO4)2", "space_group": "P2_1/m", "property": "a calculation that gave no result", "of": {"calculation": "magnetocrystalline anisotropy", "settings": {"functional": "r2SCAN", "self-consistent": false}}, "method": {"name": "magnetocrystalline anisotropy, for the crystal as relaxed in r²SCAN+U (U = 2.7 eV on Mo)", "program": "dft"}, "notes": ["The remaining notes are on the crystal's structure and ground state.", "The gap in r²SCAN+U may be too narrow, but a U on Mo or W can also open a gap in a crystal that is really a metal.", "r²SCAN+U can choose the wrong magnetic order, or give one to a crystal that really has none.", "A U can give moments to a compound with one d electron that really has none, as it does the metal SrVO₃, and VO₂, whose ions really pair."], "caution": "The crystal's structure or ground state is in some doubt; see the notes after the results.", "structure": {"cell": {"a": 8.147, "b": 6.404, "c": 10.541, "beta": 110.93}, "sites": [["Ag", "2e", -0.016, 0.25, 0.2333], ["Mo", "2e", 0.3292, 0.25, 0.8765], ["Mo", "2e", 0.7485, 0.25, 0.5059], ["Mo", "2e", 0.7647, 0.25, 0.8289], ["P", "2e", 0.3435, 0.25, 0.5607], ["P", "2e", 0.3775, 0.25, 0.1999], ["O", "2e", 0.2747, 0.25, 0.6782], ["O", "2e", 0.4452, 0.25, 0.0814], ["O", "2e", 0.5332, 0.25, 0.3329], ["O", "2e", 0.5443, 0.25, 0.6139], ["O", "2e", 0.5696, 0.25, 0.8836], ["O", "2e", 0.8736, 0.25, 0.7022], ["O", "2e", 0.9026, 0.25, 0.4345], ["O", "2e", 0.9369, 0.25, 0.9756], ["O", "4f", 0.2079, 0.0307, 0.8709], ["O", "4f", 0.2581, 0.06, 0.1906], ["O", "4f", 0.2693, 0.0594, 0.4706]], "relaxed_in": "r²SCAN+U (U = 2.7 eV on Mo)", "starting_structure": "a measured one from the Crystallography Open Database"}, "ground_state": {"method": "r²SCAN+U", "program": "dft", "energy_above_hull_meV_per_atom": 4, "magnetic_order": "ferromagnetic", "kind_of_order_is_decided_in_this_method": false}, "notes_on_the_results": {"notes": ["The anisotropy is not settled, since second variation couldn't be solved, and self-consistent runs alone aren't made for an order of so low a symmetry. The finest k-mesh has 24 points, with a smearing of 0.05 eV.", "The remaining notes are on the crystal's structure and ground state.", "The magnetic order is undecided, since the lowest states are too close to rank with confidence.", "The gap depends on the order: in r²SCAN+U and on the same k-points, another state, with opposed spins and no net moment, has a gap that is 0.16 eV wider."]}, "run_times": {"this_calculation": ["r²SCAN single point with force-theorem magnetic anisotropy, stopped by an error (40 atoms, 24 k-points, spin-polarised): 70 s on 16 vCPUs (AMD EPYC).", "r²SCAN single point (40 atoms, 24 k-points, spin-polarised): 33 s on 16 vCPUs (AMD EPYC).", "pymatgen, Ewald sums of magnetic dipoles: 1 s on 4 vCPUs (Intel Xeon).", "Together these used 28 vCPU-minutes."]}}